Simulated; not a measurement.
{"formula": "TmAu3", "space_group": "Pmmn", "property": "relaxed structure and ground state", "method": {"name": "rVV10", "program": "VASP 6.6.1", "in_general": "The crystal is relaxed with density functional theory in VASP, a plane-wave PAW code, using rVV10, a nonlocal van der Waals functional, with spin. DFT starts from a learned potential's guess (PET-MAD or PET-OMat) where that lies near the starting structure, and from the starting structure too where the guess goes far. A few collinear magnetic orders are tried wherever a moment survives, and the relaxation keeps the starting symmetry unless such an order lowers it. All this is at 0 K, for perfectly ordered crystals, without zero-point energy, spin–orbit coupling or a Hubbard U. VASP gives the energies, forces and stresses, and our own optimiser moves the atoms and the cell, with the stress corrected for the finite cutoff.", "caveats": ["Holding 4f in the core can leave false steps in formation energy against La and Lu, which keep it in the valence. We haven't measured them in rVV10. A frozen 4f shell overstates the lanthanides' contraction. In our r²SCAN tests against measured cells, insulators' volumes were typically 2% too large with Pr or Nd and 1 to 2% too small with Dy to Tm, against 0.5% too large with Y, La or Lu.", "Our PAW files hold the 4f electrons of Tm in the core, as those of a trivalent ion, so its 4f moments and levels are left out unless a method treats that shell by name."]}, "notes": ["Tm is calculated as trivalent, with its 4f electrons held in the core, so their moment and levels are left out.", "Holding 4f in the core can leave false steps in formation energy against La and Lu, which keep it in the valence. We haven't measured them in rVV10. A frozen 4f shell overstates the lanthanides' contraction. In our r²SCAN tests against measured cells, insulators' volumes were typically 2% too large with Pr or Nd and 1 to 2% too small with Dy to Tm, against 0.5% too large with Y, La or Lu."], "values": {"volume_Å3_per_atom": 20.22, "density_g_per_cm3": 15.6, "formation_energy_eV_per_atom": -0.737, "band_gap_eV": 0.0, "magnetic_order_without_4f_moments": "none"}, "structure": {"origin_choice": 2, "cell": {"a": 5.053, "b": 6.188, "c": 5.175}, "sites": [["Tm", "2a", 0.25, 0.25, 0.1581], ["Au", "2b", 0.25, 0.75, 0.1628], ["Au", "4e", 0.25, 0.5047, 0.6633]], "relaxed_in": "rVV10", "starting_structure": "a calculated one from the Materials Project", "before_relaxation": {"space_group": "Pmmn", "origin_choice": 2, "cell": {"a": 4.958, "b": 6.078, "c": 5.097}, "sites": [["Tm", "2a", 0.25, 0.25, 0.1543], ["Au", "2b", 0.25, 0.75, 0.1644], ["Au", "4e", 0.25, 0.5051, 0.6612]]}}, "notes_on_the_results": {"notes": ["Relaxed TmAu₃: space group Pmmn, 8 atoms in the primitive cell, 20.22 Å³ per atom, 15.60 g/cm³", "Neighbours: Tm has 12 Au at 3.01 to 3.09 Å [anticuboctahedron]. Au1 has 8 Au (4 at 3.00 and 4 at 3.11 Å) and 4 Tm (2 at 3.02 and 2 at 3.09 Å) [anticuboctahedron]. Au2 has 8 Au at 3.00 to 3.15 Å and 4 Tm (1 at 3.01, 1 at 3.05 and 2 at 3.09 Å) [anticuboctahedron].", "Formation energy: −0.737 eV per atom, from hcp Tm (space group P6_3/mmc) and fcc Au (space group Fm-3m).", "Magnetism: no moments. No lower state came from starting with parallel spins. Tm's 4f moment is left out, since its 4f electrons are held in the core.", "Band gap (rVV10): none, so it is a metal. The density of states at the Fermi level, averaged over about 0.1 eV, is 0.36 per eV per atom."]}, "run_times": {"this_calculation": ["The learned potential PET-OMat, first guess at the structure, which DFT may not use (8 atoms): 9 s on 4 vCPUs (AMD EPYC).", "VASP, rVV10 single point, 4 runs (8 atoms): from 46 s (36 k-points, spin-polarised, light settings) to 2.1 min (300 k-points) on 16 vCPUs (AMD EPYC), summing to 5.8 min.", "The learned potential PET-OMat, finite-difference Hessian to precondition DFT's relaxation, 2 runs (8 atoms): 10 to 11 s each on 4 vCPUs (AMD EPYC).", "VASP, rVV10 relaxation, 2 runs (8 atoms, 4 steps): 6.8 min (300 k-points) and 7.3 min (120 k-points) on 16 vCPUs.", "VASP, rVV10 single point with band energies (8 atoms, 256 k-points, bands at 148 k-points): 4.0 min on 16 vCPUs (AMD EPYC).", "Together these used 6.4 vCPU-hours."]}}